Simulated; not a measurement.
{"formula": "MgNi2Sb", "space_group": "Fm-3m", "property": "plasma frequency and Fermi velocity", "method": {"name": "r²SCAN", "program": "The DFT code and BoltzTraP2 26.3.1", "known_error": "In our tests on 28 metals, its plasma frequencies missed the measured ones by 13% in the median and were mostly too high, most of all in the magnets Fe and FeSn, at 1.7 and 2.6 times the measured."}, "notes": ["BoltzTraP2 interpolated the bands from 120 irreducible k-points. The sums over the Fermi surface are at 300 K, without spin–orbit coupling. The plasma frequency is Drude's, unscreened. All electrons are taken to have one mean free path λ, which isn't calculated. Correlations that make electrons heavier are left out."], "caution": "The crystal's structure or ground state is in some doubt; see the notes after the results.", "structure": {"cell": {"a": 6.111}, "sites": [["Mg", "4a", 0, 0, 0], ["Ni", "8c", 0.25, 0.25, 0.25], ["Sb", "4b", 0.5, 0.5, 0.5]], "relaxed_in": "r²SCAN", "starting_structure": "a measured one from the Crystallography Open Database"}, "values": {"plasma_frequency_eV": 5.8, "rms_fermi_velocity_1e5_m_per_s": 6.81, "resistivity_times_mean_free_path_1e-16_ohm_m2": 10.1}, "ground_state": {"method": "r²SCAN", "program": "dft", "energy_above_hull_meV_per_atom": 127, "magnetic_order": "none"}, "notes_on_the_results": {"notes": ["The remaining notes are on the crystal's structure and ground state.", "Learned potentials relaxed some other structures of this formula and put them higher, and DFT didn't calculate them, so one may still be lower."]}, "run_times": {"this_property": ["r²SCAN single point with band energies, 3 runs (4 atoms, 9×9×9 k-mesh): from 5 s (bands at 56 k-points) to 8 s (bands at 320 k-points) on 4 vCPUs (AMD EPYC), summing to 20 s.", "BoltzTraP2, band interpolation and Boltzmann transport, 2 runs (4 atoms, 3 bands): 8 s (120 irreducible k-points) and 11 s (56 irreducible k-points) on 4 vCPUs (AMD EPYC).", "Together these used 2.6 vCPU-minutes."]}}